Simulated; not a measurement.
{"title": "On β-PbF₂(111), HCl hands one Cl to one Pb atom, and leaves with one of the surface's halogen atoms", "sort": "barrier of a ligand exchange", "process": "A model of a step in thermal atomic layer etching. Materials and reagents are varied systematically, so this pair needn't be a known or workable etch.", "equation": "F* + HCl → Cl* + HF", "notation": "A star marks what is bound to the surface. Each gas is the one written molecule, though some would condense or form dimers, as those of Al and Ga do strongly.", "surface": "β-PbF₂(111). The reacting atom is one of the top Pb atoms, chosen for its low coordination. It starts with 7 F as neighbours, of which no F is terminal. Only paths that hand the ligand to that atom were searched.", "series": [{"series": "On fluorides and fluorinated surfaces, HCl hands one Cl to a metal atom, and leaves with one of the surface's halogen atoms", "what_changes": "the surface", "here": "β-PbF₂(111)"}, {"series": "On the (111) face of a fluorite difluoride, HCl hands one Cl to a metal atom, and leaves with one of the surface's halogen atoms", "what_changes": "the compound", "here": "PbF₂"}, {"series": "On β-PbF₂(111), a reagent hands one Cl to one Pb atom, and leaves with one of the surface's halogen atoms", "what_changes": "the reagent", "here": "HCl"}, {"series": "On β-PbF₂(111), HL hands one L to one Pb atom, and leaves with one of the surface's halogen atoms", "what_changes": "the ligand L", "here": "Cl"}], "method": {"slab": "The slab was cut from the crystal, at r²SCAN+rVV10's lattice, as a stoichiometric and nonpolar one whose ending the learned potential PET-MAD chose. Both its sides were relaxed in r²SCAN+rVV10 before its lowest atoms were held. For this record DFT relaxed all but the 18 held atoms of the slab's 81 (Pb₂₇F₅₄), in a periodic cell of 12.50 by 12.50 Å at 60° (1.35 nm²) that is 25 Å high.", "dft": "Plane-wave PAW DFT, with a cutoff of 570 eV (around which the plane waves fade out), the Γ point alone, Gaussian smearing of 0.02 eV and a dipole correction. Each gas is one molecule in a box, at the same cutoff. Structures were converged on r²SCAN+rVV10's own forces, to 0.03 eV/Å unless a doubt says otherwise, by our optimiser, in which a learned potential only chooses the next point. Each energy is then a single point with a search for lower electronic states, magnetic ones included. The values in HSE06-D3(BJ), rev-vdW-DF2, RPBE and ωB97M-V are such single points on r²SCAN+rVV10's structures, and not those methods' own minima or saddles. RPBE has no dispersion term, so can put a state that dispersion binds, as it does a large adsorbed molecule, far too high.", "search": "Paths were searched with the potential PET-MAD (PET-MAD-S 1.6, learned from r²SCAN without spin), with D3(BJ) added. From 16 choices of reacting atoms it relaxed 194 poses with the bonds half made, tried to climb from 34 of them to saddles, and drove the bonds from 20 other starts, and found 20 paths, repeats included. The choices were of these sorts: H goes to a bridging F of the same Pb atom; H goes to a bridging F that isn't bonded to that Pb atom. 2 of the lowest paths were then tried in DFT. The record gives one that runs downhill from the gas if there is one, and otherwise the lowest, preferring those without side reactions. A lower path, or another reaction altogether, may exist. Any barrier between the gas and the path's start wasn't searched for in DFT. Where a path's products lie above its saddle, it was ranked mostly by their energy in the potential. The potential also searched for deeper bound states, from about 30 starts in which the ligand had already passed. In r²SCAN+rVV10, none had a rise to the products over 0.1 eV above the path's largest.", "zero_point_terms": "They are harmonic, from the vibrations of 6 atoms at and around the reacting bonds, with all the others held.", "warnings": "The optimiser's points go through the program's interface for dynamics, which can warn of a trajectory's energy whenever the search jumps to an unrelated structure. A real change of electronic state at a given structure shows against its single point, and is then listed as a doubt."}, "known_errors": ["This sort missed our check against the temperatures at which chlorosilanes begin to exchange Cl for F on fluoride powders, which tests only an order. Over 14 cases, the path's highest point over the free reagent in r²SCAN+rVV10 put 16 of 22 like pairs (73%) in the measured order, where the mark was 75% and chance gives 50%. No other reagent or sort of surface was tested. Si(CH₃)₄, which doesn't react, lay above SiCl₄ on 5 of the 5 fluorides that have both values, where the mark was 5 of 6. No single step's measured barrier was found.", "A search with twice the effort and another seed led DFT to a highest saddle or a product over 0.1 eV lower in 8 of 28 repeated cases (by up to 1.19 eV), and to another sort of outcome in 3. On bare oxides alone, it found a lower one in 4 of 7. A finer k-mesh changed 14 cases' energies by 0.003 eV on average (0.4% of their mean size), and by at most 0.01.", "Molecules and crystals passed our check of the changes between like cases, against measured or tabulated enthalpies, which include the vibrations that these energies lack. r²SCAN+rVV10's mean errors, with their shares of the enthalpies' mean size, were 0.17 eV (5%) for 19 sublimations of halides, 0.10 eV (9%) for 13 gaseous dimers and adducts, 0.31 eV (33%) for 9 gas reactions that each exchange two to four F for Cl (half of it from InF₃ alone) and 0.33 eV (35%) for 4 reactions that form gaseous acetylacetonates. In the first two groups its values mostly lie above the enthalpies. On r²SCAN+rVV10's structures the four shares were 4, 8, 50 and 52% in HSE06-D3(BJ); 11, 10, 39 and 46% in rev-vdW-DF2; 43, 42, 41 and 53% in RPBE; 4, 5, 35 and 24% in ωB97M-V.", "Energies are electronic ones, extrapolated to no smearing, with no zero-point, thermal or entropy terms and no spin–orbit coupling. They hold for this slab and coverage, and the slab's size wasn't varied for this case."], "doubts": ["Some of these results are doubtful; see the notes after them."], "reacting_bonds": {"site_and_mechanism": "H goes to a bridging F of the same Pb atom", "bonds_to_form": ["Cl83–Pb26", "H82–F64"], "bonds_to_break": ["H82–Cl83"], "bonds_free_to_break_or_stay": ["F64–Pb26"]}, "outcome": "No saddle was found on this path. The atoms were dragged into the product's bonding, and fell out of it when they were let go. So as far as it was followed, the step needs only the rise to the products apart. The rest of the way to the gas wasn't calculated.", "values": [{"quantity": "rise with no saddle", "definition": "The energy of the products apart less that of the path's start. r²SCAN+rVV10 found no saddle on the way. The other methods didn't test for one.", "eV": {"r²SCAN+rVV10": 0.72, "HSE06-D3(BJ)": 0.64, "rev-vdW-DF2": 0.65, "RPBE": 0.41, "ωB97M-V": 0.66}, "agreement": "The slab's 4 methods with dispersion span 0.08 eV, or 11% of r²SCAN+rVV10's value.", "zero_point_term_to_add_eV": {"r²SCAN+rVV10": -0.05}}, {"quantity": "largest rise", "definition": "Each method's own largest rise from one state to a later one, between the reactants and the products, among the states that it calculated. In r²SCAN+rVV10 it's from the path's start to the products apart.", "eV": {"r²SCAN+rVV10": 0.72, "HSE06-D3(BJ)": 0.64, "rev-vdW-DF2": 0.65, "RPBE": 0.83, "ωB97M-V": 0.66}, "agreement": "The slab's 4 methods with dispersion span 0.08 eV, or 11% of r²SCAN+rVV10's value.", "zero_point_term_to_add_eV": {"r²SCAN+rVV10": -0.05}}, {"quantity": "reaction energy", "definition": "The energy of the products apart less that of the reactants apart. It's negative where the step releases energy. The surface after was relaxed from this path's end, and may not be in its lowest form.", "eV": {"r²SCAN+rVV10": -0.48, "HSE06-D3(BJ)": -0.26, "rev-vdW-DF2": 0.12, "RPBE": 0.83, "ωB97M-V": -0.44}, "agreement": "The slab's 4 methods with dispersion disagree on the sign, and span 0.60 eV, or 125% of r²SCAN+rVV10's value. RPBE, without dispersion, has the opposite sign to r²SCAN+rVV10.", "zero_point_term_to_add_eV": {"r²SCAN+rVV10": 0.06}}], "notes": ["DFT also converged a saddle of a proposed path, at -0.77 eV from the reactants apart, which isn't on the path that is given."], "states": {"about": "All of these are r²SCAN+rVV10's, unless a key names another method. An atom's number is its place in the cell, and a bonded neighbour is any atom within about 1.3 times the sum of the covalent radii, which at a saddle can be a mere contact. Energies count from the surface before the step, with any arriving gas far away. Stiff vibrations are the harmonic ones above 1300 cm⁻¹, of the atoms around the reacting bonds alone. A slab's gap and edges are those of the whole thin slab at its k-points, surface states and underside included, so they aren't the material's own. Where a molecule has no bound empty level, its LUMO is a state of its box. The dipole is the whole cell's, and is positive where its positive end is on top.", "in_order": [{"state": "the surface before the step", "is": "a minimum", "lengths_Å": {"F64–Pb26": 2.48}, "bonded_neighbours_Å": {"Pb26": "F46 2.46, F64 2.48, F66 2.49, F72 2.50, F51 2.56, F37 2.57, F59 2.57", "F64": "Pb26 2.48, Pb24 2.49, Pb27 2.49"}, "bader_charges_e": {"Pb26": 1.61, "F64": -0.81}, "gap_eV": {"r²SCAN+rVV10": 4.77, "HSE06-D3(BJ)": 5.62}, "band_edges_from_the_vacuum_eV": {"r²SCAN+rVV10": {"highest_filled": -6.67, "lowest_empty": -1.9}, "HSE06-D3(BJ)": {"highest_filled": -7.21, "lowest_empty": -1.59}}, "dipole_e_Å": 0.03}, {"state": "the arriving gas", "is": "a molecule of HCl", "lengths_Å": {"H82–Cl83": 1.28}, "stiff_vibrations_per_cm": [2969], "bonded_neighbours_Å": {"H82": "Cl83 1.28", "Cl83": "H82 1.28"}, "bader_charges_e": {"H82": 0.29, "Cl83": -0.29}, "homo_lumo_gap_eV": {"r²SCAN+rVV10": 7.77, "HSE06-D3(BJ)": 8.29}}, {"state": "the path's start", "is": "a minimum", "energy_eV": -1.2, "lengths_Å": {"Cl83–Pb26": 3.26, "H82–F64": 0.98, "H82–Cl83": 1.85, "F64–Pb26": 3.21}, "stiff_vibrations_per_cm": [2866], "bonded_neighbours_Å": {"Pb26": "F59 2.39, F46 2.42, F72 2.42, F66 2.46, F51 2.47, F37 2.55", "F64": "H82 0.98", "H82": "F64 0.98", "Cl83": "Pb19 3.02"}, "bader_charges_e": {"Pb26": 1.57, "F64": -0.8, "H82": 0.69, "Cl83": -0.73, "sum over the atoms from the gas": -0.04}, "gap_eV": {"r²SCAN+rVV10": 4.57, "HSE06-D3(BJ)": 5.39}, "dipole_e_Å": -0.04, "other_bonds_since_the_reactants": "Pb12–F67, Pb12–F72 and Pb19–Cl83 formed, and Pb19–F72, Pb20–F51, Pb23–F67 and Pb24–F64 parted"}, {"state": "the path's end", "is": "no minimum, but the point to which the atoms were dragged", "energy_eV": -1.17, "lengths_Å": {"Cl83–Pb26": 3.01, "H82–F64": 0.97, "H82–Cl83": 1.95, "F64–Pb26": 3.33}, "other_bonds_since_the_reactants": "Pb12–F67, Pb12–F72 and Pb19–Cl83 formed, and Pb19–F72, Pb20–F51, Pb23–F67 and Pb24–F64 parted"}, {"state": "the surface after the step", "is": "a minimum", "lengths_Å": {"Cl83–Pb26": 3.04}, "bonded_neighbours_Å": {"Pb26": "F59 2.36, F72 2.42, F66 2.45, F46 2.46, F51 2.50, F37 2.64, Cl83 3.04", "Cl83": "Pb19 2.95, Pb26 3.04"}, "bader_charges_e": {"Pb26": 1.55, "Cl83": -0.74}, "gap_eV": {"r²SCAN+rVV10": 4.45, "HSE06-D3(BJ)": 5.18}, "band_edges_from_the_vacuum_eV": {"r²SCAN+rVV10": {"highest_filled": -6.62, "lowest_empty": -2.17}, "HSE06-D3(BJ)": {"highest_filled": -7.12, "lowest_empty": -1.94}}, "dipole_e_Å": 0.06, "other_bonds_since_the_reactants": "Pb12–F67, Pb12–F72 and Pb19–Cl83 formed, and Pb19–F72, Pb20–F51 and Pb23–F67 parted"}, {"state": "the leaving gas", "is": "a molecule of HF", "lengths_Å": {"H82–F64": 0.92}, "stiff_vibrations_per_cm": [4093], "bonded_neighbours_Å": {"F64": "H82 0.92", "H82": "F64 0.92"}, "bader_charges_e": {"F64": -0.72, "H82": 0.72}, "homo_lumo_gap_eV": {"r²SCAN+rVV10": 9.74, "HSE06-D3(BJ)": 10.74}}]}, "structures": {"about": "Positions in Å of the reacting groups and the atoms that hold them, with the vacuum along +z. The minima and saddles are r²SCAN+rVV10's. The slab is periodic in its plane, so two bonded atoms may be printed a cell apart.", "the path's start": "Pb19 6.25 3.62 13.35; Pb26 4.13 7.14 13.24; F37 2.04 8.41 12.52; F46 3.95 7.10 10.83; F51 4.79 9.28 12.19; F59 4.17 4.85 12.54; F64 6.25 8.66 15.11; F66 2.06 5.99 13.94; F72 6.25 6.73 12.15; H82 6.25 7.71 15.33; Cl83 6.25 5.86 15.38", "the surface after the step": "Pb19 6.25 3.63 13.38; Pb26 4.16 7.10 13.26; F37 2.00 8.43 12.52; F46 3.96 7.10 10.81; F51 4.80 9.27 12.19; F59 4.17 4.85 12.55; F66 2.08 5.99 13.94; F72 6.24 6.71 12.09; Cl83 6.22 5.95 15.18"}, "notes_on_the_results": {"doubts": ["With a first anionic ligand this site rebuilds locally, which in three cases gained only 0.1 to 0.2 eV in r²SCAN+rVV10. The other methods probably differ mostly over that, and not over the exchange. The vacancy rebuilds likewise.", "The path's start is a minimum at -1.20 eV in r²SCAN+rVV10, in which H82–Cl83 parted already. No saddle was located for that, and the path covers only the way on from there.", "By the surface after the step, Pb23–F67 parted too. The equation doesn't show that, and the energies include it."]}, "run_times": ["search for a molecule's low forms with the learned potential OrbMol-v2, 2 runs (2 atoms): 9 to 16 s each on 8 vCPUs (AMD EPYC).", "search for the step's paths with the learned potential PET-MAD and D3(BJ) (83 atoms): 2,835 s on 16 vCPUs (Intel Xeon).", "r²SCAN+rVV10 relaxation, with the learned potential PET-MAD choosing the steps, 8 runs (81 to 83 atoms): 27 to 124 s each on 16 vCPUs (AMD EPYC, Intel Xeon).", "r²SCAN+rVV10 single point, with a search for lower electronic states, 10 runs (81 to 83 atoms): 49 to 142 s each on 16 vCPUs (AMD EPYC, AMD EPYC 9755, Intel Xeon, Intel Xeon 6975P-C).", "r²SCAN+rVV10 relaxation of a molecule in the DFT code, with the learned potential PET-MAD choosing the steps, 3 runs (2 atoms): 9 to 24 s each on 8 vCPUs (AMD EPYC, Intel Xeon).", "r²SCAN+rVV10 single point of a molecule in the DFT code, with a search for lower electronic states, 5 runs (2 atoms): 14 to 37 s each on 8 vCPUs (AMD EPYC, Intel Xeon).", "r²SCAN+rVV10 search for saddles and their ends in the DFT code, with the learned potential PET-MAD choosing the steps (83 atoms): 1,061 s on 16 vCPUs (Intel Xeon).", "rev-vdW-DF2 single point of a molecule in the DFT code, with a search for lower electronic states, 4 runs (2 atoms): 14 to 21 s each on 8 vCPUs (AMD EPYC).", "RPBE single point of a molecule in the DFT code, with a search for lower electronic states, 4 runs (2 atoms): 8 to 9 s each on 8 vCPUs (AMD EPYC).", "HSE06-D3(BJ) single point of a molecule in the DFT code, with a search for lower electronic states, 4 runs (2 atoms): 13 to 19 s each on 8 vCPUs (AMD EPYC).", "ωB97M-V single point of a molecule in the DFT code, with a search for lower electronic states, 4 runs (2 atoms): 36 to 66 s each on 8 vCPUs (AMD EPYC).", "rev-vdW-DF2 single point, with a search for lower electronic states, 3 runs (81 atoms): 28 to 78 s each on 16 vCPUs (AMD EPYC, Intel Xeon, Intel Xeon 6975P-C).", "RPBE single point, with a search for lower electronic states, 3 runs (81 atoms): 20 to 43 s each on 16 vCPUs (AMD EPYC, Intel Xeon 6975P-C).", "HSE06-D3(BJ) single point, with a search for lower electronic states, 2 runs (81 atoms): 13 to 16 s each on one H100.", "ωB97M-V single point, with a search for lower electronic states, 2 runs (81 atoms): 26 to 28 s each on one H100.", "rev-vdW-DF2 single points on 2 structures in the DFT code, with a search for lower electronic states (83 atoms): 136 s on 16 vCPUs (Intel Xeon).", "RPBE single points on 2 structures in the DFT code, with a search for lower electronic states (83 atoms): 63 s on 16 vCPUs (Intel Xeon).", "HSE06-D3(BJ) single points on 2 structures in the DFT code, with a search for lower electronic states (83 atoms): 27 s on one H100.", "ωB97M-V single points on 2 structures in the DFT code, with a search for lower electronic states (83 atoms): 74 s on one H100.", "r²SCAN+rVV10 force constants by finite differences in the DFT code, 3 runs (81 to 83 atoms): 348 to 801 s each on 16 vCPUs (Intel Xeon).", "r²SCAN+rVV10 force constants by finite differences in the DFT code, 2 runs (2 atoms): 25 to 41 s each on 8 vCPUs (AMD EPYC).", "search for bound states with the learned potential PET-MAD and D3(BJ) (83 atoms): 173 s on 16 vCPUs (AMD EPYC).", "HSE06-D3(BJ) single point, with a search for lower electronic states (81 atoms): 15 s on one H200.", "ωB97M-V single point, with a search for lower electronic states (81 atoms): 24 s on one H200.", "search for low forms with the learned potential PET-MAD and D3(BJ) (81 atoms): 957 s on 16 vCPUs (AMD EPYC).", "r²SCAN+rVV10 relaxation of a molecule in the DFT code, with the learned potential OrbMol-v2 choosing the steps, 2 runs (2 atoms): 12 to 13 s each on 16 vCPUs (AMD EPYC)."]}